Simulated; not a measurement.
{"formula": "C10H14Cl2N10O", "space_group": "P2/c", "property": "spin–orbit splittings at the band edges", "method": {"name": "r²SCAN with spin–orbit coupling", "program": "dft", "known_error": "In our tests on 11 semiconductors with no atom heavier than tellurium, r²SCAN's split-off energies were typically 5% under the measured ones (in Carrier and Wei, arXiv:cond-mat/0403409), while its gaps are usually too narrow, and its spin splittings have had only one test against measurement (Sakano et al., arXiv:1205.3005)."}, "notes": ["The bands, and so the gap, were made self-consistent with spin–orbit coupling, with no atom moved.", "The crystal has an inversion, which with time reversal keeps every level twofold, so no band's spins are split.", "Coordinates of k are in the reciprocal axes of the conventional cell.", "The remaining notes are on the crystal's structure and ground state.", "In a crystal of molecules, the gap in r²SCAN+rVV10 was typically 35 to 45% narrower than by G₀W₀ in our tests."], "values": {"r²SCAN_gap_without_the_coupling_eV": 3.69, "r²SCAN_gap_with_the_coupling_eV": 3.69, "valence_top_at": "zone-boundary point k = (0.5, 0.5, 0)", "conduction_bottom_at": "zone-boundary point k = (0.5, 0.5, 0)", "valence_spin_splitting_meV": 0, "valence_spin_splitting_coefficient_α_eV_Å": 0, "conduction_spin_splitting_meV": 0, "conduction_spin_splitting_coefficient_α_eV_Å": 0}, "structure": {"cell": {"a": 8.583, "b": 4.793, "c": 18.949, "beta": 112.09}, "sites": [["C", "4g", 0.1177, 0.0993, 0.435], ["C", "4g", 0.2058, 0.1263, 0.5139], ["C", "4g", 0.3109, 0.2733, 0.942], ["C", "4g", 0.3081, 0.2347, 0.6312], ["C", "4g", 0.3408, 0.0533, 0.0485], ["H", "4g", 0.0579, 0.4054, 0.0818], ["H", "4g", 0.0745, 0.219, 0.1636], ["H", "4g", 0.0914, 0.3915, 0.752], ["H", "4g", 0.1152, 0.1456, 0.8449], ["H", "4g", 0.3316, 0.3363, 0.6854], ["H", "4g", 0.3436, 0.4288, 0.9082], ["H", "4g", 0.495, 0.0754, 0.3354], ["O", "2e", 0, 0.7368, 0.25], ["N", "4g", 0.0102, 0.2544, 0.1068], ["N", "4g", 0.1771, 0.1086, 0.9027], ["N", "4g", 0.1866, 0.3053, 0.5666], ["N", "4g", 0.398, 0.2543, 0.015], ["N", "4g", 0.4038, 0.02, 0.6233], ["Cl", "4g", 0.2803, 0.3079, 0.2752]], "relaxed_in": "r²SCAN+rVV10", "starting_structure": "a measured one from the Crystallography Open Database"}, "ground_state": {"method": "r²SCAN+rVV10", "program": "dft", "energy_above_hull_meV_per_atom": 119, "magnetic_order": "none"}, "notes_on_the_results": {"notes": ["Without the coupling, neither edge is a threefold level that lies clear of the other bands, so no split-off energy is given."]}, "run_times": {"this_property": ["r²SCAN single point, 2 runs (74 atoms): 8 s (12 k-points) and 24 s (70 k-points) on 16 vCPUs (Intel Xeon).", "r²SCAN single point with band energies, 2 runs (74 atoms, 12 k-points): 23 s (bands at 23 k-points) and 40 s (bands at 64 k-points) on 16 vCPUs (Intel Xeon).", "r²SCAN+SOC single point with band energies (74 atoms, 12 k-points, with a search for the band edges over many further k-points): 29 s on 16 vCPUs (Intel Xeon).", "Together these used 33 vCPU-minutes."]}}